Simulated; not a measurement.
{"formula": "Tl2HfI4Br2", "space_group": "C2/m", "property": "Bader charges", "method": {"name": "r²SCAN+rVV10, with Bader's analysis of the density", "program": "our DFT code", "known_error": "In our tests on over 100 crystals, our DFT code's and VASP's mean charges of an element differed by 0.01 e in the median, and by about 0.3 e at most, in perchlorates, where our DFT code's match a calculation with all the electrons."}, "notes": ["A Bader charge is not an oxidation state: in a salt it's usually smaller, and in an alloy it also counts how the atoms share the space.", "Our own script averages the atoms' charges, and gives any maximum of the density on a bond between two like atoms of a non-metal or metalloid to those atoms.", "The values leave out spin–orbit coupling.", "The remaining notes are on the crystal's structure and ground state.", "The gap of a halide in r²SCAN+rVV10 is typically 25 to 35% too narrow, by our tests.", "With spin–orbit coupling a gap in r²SCAN+rVV10 is usually too narrow, so it needn't be nearer the real one than the gap without."], "values": {"mean_charges_e": {"Tl": 0.7, "Hf": 2.17, "I": -0.57, "Br": -0.65}, "mean_basin_volumes_Å3": {"Tl": 33.4, "Hf": 13.3, "I": 44.0, "Br": 35.7}}, "structure": {"cell": {"a": 13.029, "b": 7.99, "c": 8.038, "beta": 128.49}, "sites": [["Tl", "4i", 0.2472, 0, 0.7599], ["Hf", "2a", 0, 0, 0], ["I", "8j", 0.0404, 0.2504, 0.2874], ["Br", "4i", 0.2471, 0, 0.1814]], "relaxed_in": "r²SCAN+rVV10", "starting_structure": "a calculated one from the Alexandria database"}, "ground_state": {"method": "r²SCAN+rVV10", "program": "our DFT code", "energy_above_hull_meV_per_atom": 13, "magnetic_order": "none"}, "run_times": {"this_property": ["Our DFT code, r²SCAN+rVV10 single point with Bader charges (9 atoms, 5×5×5 k-mesh): 96 s on 4 vCPUs (Intel Xeon)."]}}